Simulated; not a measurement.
{"formula": "Ag4HgGe2S7", "space_group": "Cc", "property": "core-level binding energy in X-ray photoemission", "of": {"line": "Hg 4f7/2"}, "method": {"name": "HSE06 without the valence electrons' spin–orbit coupling, with a core electron taken out of one atom in a supercell of 56 atoms, and the valence electrons relaxed (ΔSCF)", "program": "dft", "known_error": "In our tests without moments, this calculation in HSE06 put 15 measured lines of elements past Ti too low by 0.4 to 2.8 eV, so only differences between one element's crystals should be set against measurements."}, "notes": ["The hole leaves the supercell charged. The DFT code adds 0.26 eV for its periodic images, with the electrons' permittivity of 6.9 to 7.7 that it gives in r²SCAN.", "Counted from the valence band's top, an energy tells as much of that top as of the atom's charge, and a spectrum that is counted from the Fermi level would lie higher.", "The energies are the calculation's own, with no measured line to set their scale. In the supercell, the DFT code's search for a lower state of the electrons was off. Satellites, vibrations and surfaces are left out.", "The remaining notes are on the crystal's structure and ground state.", "r²SCAN puts Cu's and Ag's filled d levels too high, so such a compound's gap is typically 0.6 to 1.1 eV too narrow, and can close."], "structure": {"cell": {"a": 17.621, "b": 6.818, "c": 10.585, "beta": 92.79}, "sites": [["Ag", "4a", 0, 0.1067, 0], ["Ag", "4a", 0.0644, 0.2815, 0.3645], ["Ag", "4a", 0.2144, 0.3136, 0.0716], ["Ag", "4a", 0.2775, 0.1711, 0.4555], ["Hg", "4a", 0.4293, 0.1648, 0.186], ["Ge", "4a", 0.1385, 0.179, 0.7119], ["Ge", "4a", 0.3487, 0.3291, 0.7844], ["S", "4a", 0.0495, 0.3299, 0.8215], ["S", "4a", 0.1074, 0.1254, 0.1683], ["S", "4a", 0.1638, 0.3384, 0.5404], ["S", "4a", 0.2439, 0.1703, 0.8556], ["S", "4a", 0.3147, 0.3594, 0.2522], ["S", "4a", 0.3902, 0.1855, 0.6122], ["S", "4a", 0.4342, 0.2882, 0.9418]], "relaxed_in": "r²SCAN", "starting_structure": "a calculated one from the Materials Project"}, "values": {"binding_energy_from_the_valence_band_top_eV": 98.31, "counted_from": "the valence band's top"}, "ground_state": {"method": "r²SCAN", "program": "dft", "energy_above_hull_meV_per_atom": 3, "magnetic_order": "none"}, "notes_on_the_results": {"notes": ["The same calculation in plain r²SCAN gives 99.75 eV. Part of that difference is the core's own, and alike in all of the element's crystals."]}, "run_times": {"this_property": ["HSE06 single point (28 atoms, 16 k-points): 71 s on 16 vCPUs (AMD EPYC).", "r²SCAN DFPT permittivity and Born charges with their ground state (28 atoms, 60 k-points, further k-points of its own for the field's response): 5.5 min on 16 vCPUs (AMD EPYC).", "pydefect, image-charge correction: 2 s on 4 vCPUs (AMD EPYC).", "HSE06 ΔSCF core-level binding energy from a ground state and a spin-polarised core-hole run (56 atoms, 8 k-points): 42 min on 32 vCPUs (Intel Xeon).", "r²SCAN single point (28 atoms, 16 k-points): 34 s on 4 vCPUs (AMD EPYC).", "r²SCAN ΔSCF core-level binding energy from a ground state and a spin-polarised core-hole run (56 atoms, 8 k-points): 2.5 min on 16 vCPUs (Intel Xeon).", "Together these used 25 vCPU-hours."]}}